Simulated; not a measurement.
{"formula": "La2Sc2Ge2C", "space_group": "I4/mmm", "property": "band gap", "method": {"name": "HSE06, without phonons or spin–orbit coupling", "program": "dft", "known_error": "In our tests HSE06 closed several narrow gaps, of up to 0.3 eV, and an optical one of 0.75 eV. A zero can also be false where the real crystal has a lower symmetry."}, "structure": {"cell": {"a": 4.491, "c": 16.03}, "sites": [["La", "4e", 0, 0, 0.1639], ["Sc", "4c", 0, 0.5, 0], ["Ge", "4e", 0, 0, 0.3753], ["C", "2a", 0, 0, 0]], "relaxed_in": "r²SCAN", "starting_structure": "a calculated one from the Alexandria database"}, "values": {"band_gap_eV": 0.0}, "ground_state": {"method": "r²SCAN", "program": "dft", "energy_above_hull_meV_per_atom": 0, "band_gap_eV": 0.0, "magnetic_order": "none"}, "notes_on_the_results": {"notes": ["The valence and conduction bands overlap, by at least 0.49 eV."]}, "run_times": {"this_property": ["HSE06 single point with band energies (7 atoms, 147 k-points, bands at 6 k-points): 22 s on 16 vCPUs (AMD EPYC)."]}}